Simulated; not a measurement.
{"reaction": "Pd(acnac)2 → Pd(acnac) + acnac", "what": "Loss of acnac from bis(4-methylamino-3-penten-2-onato)palladium as a radical, in the gas", "ligands": {"acnac": "4-methylamino-3-penten-2-onato"}, "about": "Each species is calculated as one uncharged molecule in vacuum, in its lowest form found, whatever its form in a real solid, liquid or vapour. Molecules are chosen to fill series, and some have never been made.", "series": ["Loss of acnac from M(acnac)2 as a radical, in the gas", "Loss of X from PdX2 as a radical, in the gas"], "method": {"program": "The DFT code, in Gaussian basis sets, with all electrons and scalar relativity (X2C).", "structures": "Shapes, conformers and spins were searched with the learned potential OrbMol-v2. The lowest few of each spin were then relaxed in PBE0-D3(BJ), which also gave the harmonic vibrations. That used x2c-TZVPPall on C and H, and the energies' basis on other atoms.", "energies": "Single points on those structures, each with a search for lower electronic states, in x2c-TZVPPall (quadruple zeta from K on) with added diffuse functions, and with no counterpoise correction. Open shells are unrestricted, and so is a singlet where that lowers it. Each species has the spin that is lowest in ωB97M-V, which is the main method. ωB97M(2) is a double hybrid. Its second-order term can fail badly for a partly filled d shell, above all in the first row.", "CCSD(T)": "On restricted Hartree–Fock orbitals, in x2c-TZVPPall, plus MP2's change on going to x2c-QZVPPall with added diffuse functions. Hf to Hg instead have cc-pwCVTZ-PP and cc-pwCVQZ-PP, with core potentials. The valence is correlated, with any shells just under it, and the rest is frozen. It isn't extrapolated to a complete basis.", "thermal_terms": "An ideal gas at 1 bar, of rigid rotors with PBE0-D3(BJ)'s unscaled harmonic vibrations. The entropy of modes under about 100 cm⁻¹ is damped by Grimme's formula. Only one conformer counts, so entropies and free energies of floppy molecules are rough. All the methods share these terms, and the spin–orbit shift.", "charges_and_bond_orders": "Intrinsic charges and spin populations come from the DFT code's own form of intrinsic atomic orbitals, and bond orders are Wiberg–Mayer indices in similar orbitals.", "spin_orbit_coupling": "Its shift is that of self-consistent two-component PBE0, in a triple-zeta basis with spin–orbit core potentials on heavy atoms. A light degenerate radical has its first-order lowering instead, and a free F, Cl or Br atom has its hydride's shift plus that lowering (an atom's from the DFT code's built-in PBE atom)."}, "check_against_measurements": "This reaction counts as unchecked, as the check had too few cases like it. On 30 measured transition metals' bond enthalpies (nearly all to F, Cl or methyl, and none of them to Zr or Hf), ωB97M-V is off by a mean of 18 kJ/mol (4.8%), and passes the marks that were set beforehand.", "check_of_the_search": "Of 139 random reactions that were searched again, with 2.5 times the effort and other random starts, 0 of 263 species and 2 of 32 saddles came out over 4 kJ/mol lower. The largest fall in a barrier was 41 kJ/mol (13%). The reaction enthalpies moved by a mean of 0.1 kJ/mol (0.04%). That leaves out 1 whose repeat hadn't ended.", "doubts": ["Some of these results are doubtful; see the notes after them."], "products_less_reactants": {"enthalpy_at_298_K_kJ_per_mol": {"ωB97M-V": 346.6, "PBE0-D3(BJ)": 350.9, "r²SCAN-D4": 372.9, "ωB97M(2)": 384.0, "CCSD(T)": 382.0}, "agreement": "The 5 values agree on its sign. They span 37 kJ/mol, or 11% of ωB97M-V's.", "its_parts_kJ_per_mol": {"ωB97M-V electronic energy": 362.9, "spin–orbit shift": 0.0, "PBE0-D3(BJ) zero-point energy": -19.8, "heating to 298 K": 3.6}, "PBE0-D3(BJ)_entropy_at_298_K_J_per_mol_K": 241, "ωB97M-V_Gibbs_energy_at_1_bar_kJ_per_mol": {"298 K": 275, "500 K": 225, "700 K": 176}, "D3(BJ)_dispersion's_part_of_PBE0's_value_kJ_per_mol": 22.7}, "the_broken_bond_in_PBE0-D3(BJ)": {"ligand": "acnac", "binds": "by 2 of its 2 possible donor atoms", "distances_Å": {"Pd–N": 2.032, "Pd–O": 1.982}, "sum_of_those_bonds'_orders": 0.83, "ligand's_intrinsic_charge_e": -0.4, "ligand's_Bader_charge_e": -0.44, "electronic_energy_to_part_the_unrelaxed_fragments_kJ_per_mol": 439, "their_relaxation_afterwards_kJ_per_mol": {"the rest": -12, "the ligand": -60}}, "ceilings_on_the_rate": {"method": "A rough ceiling, as no path was searched: the equilibrium constant, times the rate at which the two products would rejoin if every collision of hard spheres 5 Å across did so, and at most kT/h. A barrier to rejoining, a change of spin or the need to line up makes the real rate lower, perhaps by powers of ten. It's the forward rate alone, in the high-pressure limit, so a small molecule at a reactor's pressure can be far slower, and a surface far faster. The rates aren't checked against measurements, and an error of 10 kJ/mol changes one 8-fold at 300 °C. The methods share their entropies, whose error can be tenfold too, and isn't in the spread.", "200 °C": {"log10_of_the_rate_per_s": {"ωB97M-V": -15.9, "PBE0-D3(BJ)": -16.4, "r²SCAN-D4": -18.8, "ωB97M(2)": -20.1, "CCSD(T)": -19.8}, "spread_across_methods_in_powers_of_ten": 4.1, "in_ωB97M-V": {"set_by": "the products' parting", "ΔH_kJ_per_mol": 346, "log10_of_the_prefactor_of_exp(−ΔH/RT)_per_s": 22.3}}, "300 °C": {"log10_of_the_rate_per_s": {"ωB97M-V": -9.3, "PBE0-D3(BJ)": -9.7, "r²SCAN-D4": -11.7, "ωB97M(2)": -12.7, "CCSD(T)": -12.5}, "spread_across_methods_in_powers_of_ten": 3.4, "in_ωB97M-V": {"set_by": "the products' parting", "ΔH_kJ_per_mol": 345, "log10_of_the_prefactor_of_exp(−ΔH/RT)_per_s": 22.2}}, "400 °C": {"log10_of_the_rate_per_s": {"ωB97M-V": -4.6, "PBE0-D3(BJ)": -4.9, "r²SCAN-D4": -6.6, "ωB97M(2)": -7.5, "CCSD(T)": -7.3}, "spread_across_methods_in_powers_of_ten": 2.9, "in_ωB97M-V": {"set_by": "the products' parting", "ΔH_kJ_per_mol": 344, "log10_of_the_prefactor_of_exp(−ΔH/RT)_per_s": 22.1}}}, "species": [{"species": "Pd(acnac)2", "name": "bis(4-methylamino-3-penten-2-onato)palladium", "formula": "C12H20N2O2Pd", "spin": "singlet", "spins_tried": ["singlet", "triplet"], "starts_relaxed": {"by the learned potential": 38, "by DFT, until clearly higher": 4}, "in_PBE0-D3(BJ)": {"bonds_to_the_centre": [{"ligand": "acnac", "count": 2, "binds": "by 2 of its 2 possible donor atoms", "distances_Å": {"Pd–N": 2.032, "Pd–O": 1.982}, "sum_of_those_bonds'_orders": 0.83, "ligand's_intrinsic_charge_e": -0.4}], "angles_degrees": {"N–Pd–N": [180], "N–Pd–O": [88, 92], "O–Pd–O": [178]}, "centre's_charge_e": {"intrinsic": 0.8, "Bader": 0.89}, "dipole_moment_D": 0.16, "highest_filled_level_eV": -5.44, "orbital_gap_eV": 4.66, "zero_point_energy_kJ_per_mol": 812.2, "entropy_at_298_K_J_per_mol_K": 598, "strongest_harmonic_infrared_bands_[cm⁻¹,km/mol]": [[1462, 191], [1530, 238], [1579, 859], [1656, 455], [3024, 126]], "atoms_Å": "Pd 0.000 0.000 0.000; C 0.911 4.197 -0.779; C 0.323 2.935 -0.210; N 0.632 1.783 -0.742; C 1.480 1.791 -1.919; C -0.564 3.112 0.878; C -1.332 2.135 1.468; C -2.318 2.503 2.537; O -1.312 0.889 1.190; H 1.998 4.128 -0.854; H 0.656 5.053 -0.159; H 0.533 4.380 -1.787; H 1.101 2.481 -2.677; H 1.523 0.794 -2.340; H 2.505 2.088 -1.672; H -0.701 4.123 1.233; H -2.305 3.569 2.757; H -2.093 1.944 3.448; H -3.322 2.215 2.220; C -0.490 -4.156 1.239; C 0.016 -2.903 0.580; N -0.638 -1.784 0.736; C -1.879 -1.828 1.487; C 1.187 -3.053 -0.200; C 1.754 -2.096 -1.009; C 2.931 -2.447 -1.870; O 1.370 -0.884 -1.128; H -0.664 -4.000 2.305; H -1.442 -4.466 0.802; H 0.222 -4.969 1.115; H -1.695 -2.009 2.552; H -2.538 -2.617 1.118; H -2.387 -0.876 1.401; H 1.638 -4.034 -0.213; H 3.240 -3.482 -1.740; H 3.768 -1.788 -1.629; H 2.677 -2.278 -2.918"}}, {"species": "Pd(acnac)", "name": "(4-methylamino-3-penten-2-onato)palladium", "formula": "C6H10NOPd", "spin": "doublet", "⟨S²⟩_in_ωB97M-V": 0.753, "spins_tried": ["doublet", "quartet"], "starts_relaxed": {"by the learned potential": 30, "by DFT, until clearly higher": 2}, "in_PBE0-D3(BJ)": {"bonds_to_the_centre": [{"ligand": "acnac", "count": 1, "binds": "by 2 of its 2 possible donor atoms", "distances_Å": {"Pd–N": 2.027, "Pd–O": 2.049}, "sum_of_those_bonds'_orders": 0.92, "ligand's_intrinsic_charge_e": -0.49}], "angles_degrees": {"N–Pd–O": [98]}, "centre's_charge_e": {"intrinsic": 0.49, "Bader": 0.5}, "centre's_intrinsic_spin_population": 0.71, "dipole_moment_D": 2.35, "highest_filled_level_eV": -5.52, "orbital_gap_eV": 3.84, "zero_point_energy_kJ_per_mol": 401.3, "entropy_at_298_K_J_per_mol_K": 435, "strongest_harmonic_infrared_bands_[cm⁻¹,km/mol]": [[1433, 110], [1461, 117], [1526, 263], [1559, 308], [1632, 206]], "atoms_Å": "Pd 0.000 0.000 0.000; C -2.421 -3.445 0.983; C -1.526 -2.237 1.053; N -1.198 -1.634 -0.063; C -1.692 -2.133 -1.326; C -1.107 -1.848 2.348; C -0.292 -0.797 2.759; C -0.021 -0.638 4.231; O 0.274 0.078 2.030; H -2.612 -3.847 1.974; H -1.969 -4.230 0.372; H -3.379 -3.193 0.522; H -2.787 -2.117 -1.378; H -1.361 -3.158 -1.524; H -1.317 -1.506 -2.133; H -1.482 -2.470 3.149; H -0.522 -1.394 4.832; H 1.055 -0.693 4.406; H -0.349 0.353 4.551"}}, {"species": "acnac", "name": "the neutral radical of the 4-methylamino-3-penten-2-onato ligand", "formula": "C6H10NO", "smiles": "C[N]C(C)=CC(C)=O", "spin": "doublet", "⟨S²⟩_in_ωB97M-V": 0.788}], "notes_on_the_results": {"doubts": ["ωB97M-V's reaction energy is 35 kJ/mol below CCSD(T)'s 398 (both electronic), so the main value is unsure."]}, "run_times": ["search over shapes, conformers and spins, with the learned potential OrbMol-v2, 3 runs (18 to 37 atoms): 53 to 466 s each on 4 vCPUs (AMD EPYC, Intel Xeon).", "PBE0-D3(BJ) relaxations and vibrations, in the DFT code (37 atoms): 1,204 s on 16 vCPUs (AMD EPYC).", "single points in four functionals, with PBE0's charges and bond orders, in the DFT code (37 atoms): 774 s on 16 vCPUs (AMD EPYC).", "PBE0-D3(BJ) relaxations and vibrations, in the DFT code, 2 runs (18 to 19 atoms): 93 to 542 s each on 8 vCPUs (AMD EPYC).", "single points in four functionals, with PBE0's charges and bond orders, in the DFT code, 2 runs (18 to 19 atoms): 47 to 372 s each on 8 vCPUs (AMD EPYC).", "PBE0 single points without and with spin–orbit coupling, in the DFT code (37 atoms): 48 s on 16 vCPUs (AMD EPYC).", "CCSD(T) in a triple-zeta basis, and MP2 in a quadruple-zeta one, in the DFT code, 2 runs (19 to 37 atoms): 82 to 197 s each on one H200.", "PBE0 single points without and with spin–orbit coupling, in the DFT code (19 atoms): 164 s on 8 vCPUs (AMD EPYC).", "PBE0 single points without and with spin–orbit coupling, in the DFT code (18 atoms): 147 s on 4 vCPUs (AMD EPYC).", "CCSD(T) in a triple-zeta basis, and MP2 in a quadruple-zeta one, in the DFT code, in which at least one calculation stopped for want of memory (18 atoms): 170 s on 16 vCPUs (AMD EPYC).", "CCSD(T) in a triple-zeta basis, and MP2 in a quadruple-zeta one, in the DFT code (18 atoms): 730 s on 32 vCPUs (AMD EPYC).", "PBE0-D3(BJ) single points of the two unrelaxed fragments, in the DFT code (19 atoms): 22 s on 16 vCPUs (AMD EPYC)."]}